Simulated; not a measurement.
{"formula": "CaV(CO3)2", "space_group": "R-3", "property": "infrared spectrum", "method": {"name": "r²SCAN+U (U = 1 eV on V), from the harmonic vibrations at Γ and the Born charges, with those charges from Berry phases, and with the electronic permittivity in HSE06", "program": "dft", "known_error": "In our tests of r²SCAN on 200 measured infrared and Raman lines of 41 crystals, half of the frequencies were within 1.6% and nine in ten within 7%, soft ones worst, but no intensity was compared with a measurement; none of those tests was on a magnet."}, "notes": ["In our tests HSE06's electronic permittivity was 5% below the measured one in MnO, and 7 to 25% below PBEsol+U's in four oxides.", "By symmetry, the optical modes are 4Ag + 4Eg, seen in Raman spectra alone; and 5Au + 5Eu, seen in infrared spectra alone.", "Only a few kinds of bond are examined in naming a mode's motion, so it may also stretch others.", "The lines are at their harmonic, transverse frequencies. Stability away from Γ wasn't calculated. Intensities are areas, averaged over directions and for a mole of the formula as it's written. A relative one has the largest as 100, and is null where symmetry forbids the line. Brackets give the direction of the field that is absorbed. Only the main shares of the kinetic energy are given.", "The remaining notes are on the crystal's structure and ground state.", "In our tests on oxides, the gap in r²SCAN with a U missed measured ones by 0.5 eV on average, and was about as often too wide as too narrow.", "r²SCAN+U can choose the wrong magnetic order, or give one to a crystal that really has none."], "caution": "The crystal's structure or ground state is in some doubt; see the notes after the results.", "values": {"infrared_active_lines": 10, "strongest_line_cm-1": 1412, "its_intensity_km_per_mol": 6214, "total_intensity_km_per_mol": 7817, "highest_polar_longitudinal_frequency_cm-1": 1571, "lines": [{"frequency_cm-1": 142, "symmetry": "Eu (⊥ c)", "relative_intensity": 2, "raman_active": false, "kinetic_energy": "O 67%, Ca 29%", "motion": "turns CO₃ groups"}, {"frequency_cm-1": 159, "symmetry": "Au (∥ c)", "relative_intensity": 2, "raman_active": false, "kinetic_energy": "O 72%, Ca 18%", "motion": "turns CO₃ groups"}, {"frequency_cm-1": 191, "symmetry": "Eg", "relative_intensity": null, "raman_active": true, "kinetic_energy": "O 86%", "motion": "shifts CO₃ groups"}, {"frequency_cm-1": 220, "symmetry": "Ag", "relative_intensity": null, "raman_active": true, "kinetic_energy": "O 91%"}, {"frequency_cm-1": 243, "symmetry": "Eu (⊥ c)", "relative_intensity": 2, "raman_active": false, "kinetic_energy": "Ca 46%, V 28%, O 25%"}, {"frequency_cm-1": 276, "symmetry": "Au (∥ c)", "relative_intensity": 0, "raman_active": false, "kinetic_energy": "Ca 55%, V 42%"}, {"frequency_cm-1": 315, "symmetry": "Eg", "relative_intensity": null, "raman_active": true, "kinetic_energy": "O 95%", "motion": "turns CO₃ groups"}, {"frequency_cm-1": 354, "symmetry": "Eu (⊥ c)", "relative_intensity": 12, "raman_active": false, "kinetic_energy": "O 44%, V 44%", "motion": "stretches V–O"}, {"frequency_cm-1": 356, "symmetry": "Au (∥ c)", "relative_intensity": 4, "raman_active": false, "kinetic_energy": "O 58%, V 25%", "motion": "stretches V–O"}, {"frequency_cm-1": 356, "symmetry": "Ag", "relative_intensity": null, "raman_active": true, "kinetic_energy": "O 85%, C 15%"}, {"frequency_cm-1": 722, "symmetry": "Eg", "relative_intensity": null, "raman_active": true, "kinetic_energy": "O 93%", "motion": "bends CO₃ groups"}, {"frequency_cm-1": 723, "symmetry": "Eu (⊥ c)", "relative_intensity": 0, "raman_active": false, "kinetic_energy": "O 92%", "motion": "bends CO₃ groups"}, {"frequency_cm-1": 849, "symmetry": "Au (∥ c)", "relative_intensity": 2, "raman_active": false, "kinetic_energy": "C 78%, O 22%", "motion": "bends CO₃ groups"}, {"frequency_cm-1": 853, "symmetry": "Ag", "relative_intensity": null, "raman_active": true, "kinetic_energy": "C 76%, O 24%", "motion": "bends CO₃ groups"}, {"frequency_cm-1": 1093, "symmetry": "Ag", "relative_intensity": null, "raman_active": true, "kinetic_energy": "O 100%", "motion": "stretches C–O symmetrically"}, {"frequency_cm-1": 1093, "symmetry": "Au (∥ c)", "relative_intensity": 0, "raman_active": false, "kinetic_energy": "O 100%", "motion": "stretches C–O symmetrically"}, {"frequency_cm-1": 1412, "symmetry": "Eu (⊥ c)", "relative_intensity": 100, "raman_active": false, "kinetic_energy": "C 74%, O 26%", "motion": "stretches C–O antisymmetrically"}, {"frequency_cm-1": 1447, "symmetry": "Eg", "relative_intensity": null, "raman_active": true, "kinetic_energy": "C 74%, O 26%", "motion": "stretches C–O antisymmetrically"}]}, "structure": {"cell": {"a": 4.872, "c": 16.019}, "sites": [["Ca", "3a", 0, 0, 0], ["V", "3b", 0, 0, 0.5], ["C", "6c", 0, 0, 0.2438], ["O", "18f", 0.0224, 0.2744, 0.2447]], "relaxed_in": "r²SCAN+U (U = 1 eV on V)", "starting_structure": "a calculated one from the Open Quantum Materials Database"}, "ground_state": {"method": "r²SCAN+U", "program": "dft", "energy_above_hull_meV_per_atom": 15, "magnetic_order": "ferromagnetic", "kind_of_order_is_decided_in_this_method": false}, "notes_on_the_results": {"notes": ["The Born charges, as means over directions and each element's atoms, are 2.53 for Ca, 2.09 for V, 2.37 for C and −1.56 for O. A line's dipole needn't follow from the mean Born charges, since their principal values run from 0.34 to 3.38 for C and from −2.63 to −0.72 for O.", "The remaining notes are on the crystal's structure and ground state.", "The magnetic order is undecided, since the lowest states are too close to rank with confidence.", "The gap depends on the order: in r²SCAN+U and on the same k-points, another state, with opposed spins and no net moment, has a gap that is 0.08 eV wider."]}, "run_times": {"this_property": ["r²SCAN+U finite-difference Γ-point phonons with their ground state (10 atoms, 196 k-points, spin-polarised): 71 s on 16 vCPUs (Intel Xeon).", "r²SCAN+U single point with Berry-phase polarisation (10 atoms, 6×6×6 k-mesh, spin-polarised): 8 s on 4 vCPUs (Intel Xeon).", "r²SCAN+U single point with Berry-phase polarisation, 10 runs (10 atoms, 6×6×6 k-mesh, spin-polarised): 8 to 22 s each on 16 vCPUs, summing to 2.3 min.", "HSE06 single point (10 atoms, 50 k-points, spin-polarised): 9 s on 16 vCPUs (Intel Xeon).", "HSE06 DFPT permittivity and Born charges with their ground state (10 atoms, 50 k-points, further k-points of its own for the field's response, spin-polarised): 2.3 min on 16 vCPUs (Intel Xeon).", "Together these used 96 vCPU-minutes."]}}